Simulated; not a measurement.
{"formula": "La4N2S3", "space_group": "Pnnm", "property": "refractive index and optical absorption", "method": {"name": "r²SCAN by independent particles, moved to HSE06's gap, without excitons, local fields, phonons or spin–orbit coupling", "program": "dft", "known_error": "In our tests on 54 crystals with direct gaps over 1.2 eV, it missed the refractive index measured below the gap by 3% on average, while Abbe numbers were about a quarter too high, and absorption near the edge was often only half the measured."}, "notes": ["r²SCAN misplaces the f levels of La, so the transitions from or to them are unreliable.", "The onsets share the error of HSE06's gap. In our tests on 150 semiconductors to which it gave 1 to 4 eV, HSE06 missed the measured gap by 0.3 eV on average, and was up to about 1 eV too narrow in ionic ones.", "The remaining notes are on the crystal's structure and ground state.", "The gap in r²SCAN is typically 20 to 30% too narrow, by our tests."], "caution": "Some of these results are doubtful; see the notes after them.", "structure": {"cell": {"a": 6.723, "b": 15.665, "c": 4.086}, "sites": [["La", "4g", 0.2197, 0.435, 0], ["La", "4g", 0.2716, 0.1556, 0], ["N", "4g", 0.1268, 0.5831, 0], ["S", "2a", 0, 0, 0], ["S", "4g", 0.2894, 0.7984, 0]], "relaxed_in": "r²SCAN", "starting_structure": "a calculated one from the Materials Project"}, "values": {"refractive_index_at_long_wavelengths": 2.48, "electronic_permittivity": 6.15, "refractive_index_at_589_nm": 2.65, "refractive_index_at_589_nm_by_polarisation": {"along a": 2.63, "along b": 2.68, "along c": 2.64}, "birefringence_at_long_wavelengths": 0.035, "birefringence_at_589_nm": 0.044, "abbe_number": null, "onset_of_direct_absorption_at_1_per_μm_eV": 2.62, "onset_above_band_gap_eV": 0.67, "onset_of_direct_absorption_at_10_per_μm_eV": 3.31, "direct_absorption_at_589_nm_per_μm": 0, "efficiency_of_an_ideal_solar_cell_0.5_μm_thick_by_direct_absorption_percent": 7.1}, "ground_state": {"method": "r²SCAN", "program": "dft", "energy_above_hull_meV_per_atom": 0, "magnetic_order": "none"}, "notes_on_the_results": {"notes": ["Every transition is moved up by 0.56 eV, which makes the least direct gap 2.54 eV, as in HSE06. The band gap in HSE06 is 1.95 eV, and without phonons nothing is absorbed between the two.", "The transition across r²SCAN's least direct gap, at Γ, is weak: its Kane energy 2|p|²/m is 0.30 eV, as a mean over polarisations (0.56 along a, 0.35 along b and 0.00 along c). That is summed over the 2 transitions within about 0.03 eV of the lowest. The first transition at that point whose mean Kane energy is 1 eV or more lies 1.66 eV higher.", "Some polarisation reaches 1 per μm at 2.55 eV, and at 2.76 eV all of them do, a spread of 0.21 eV. By axis, it is first reached at 2.55 eV along a, 2.64 eV along b and 2.76 eV along c.", "Up to 10 eV, the mean ε₂, smoothed, has a peak of 8.3 at 5.2 eV.", "The mean index rises by 0.1939 from 656 to 486 nm, for an Abbe number of 8.5, which doesn't count, since the crystal absorbs at or near those wavelengths.", "Sunlight (AM1.5G) offers 15.7 mA/cm² above the band gap of 1.95 eV, of which a film 500 nm thick on a mirror, with no reflection at its front, absorbs 4.8. With only the radiative loss of a perfect absorber with that gap, a film's efficiency would be 7.1%. That counts only direct absorption. With so indirect a gap a real film also absorbs with a phonon's help, as silicon does, and could be far more efficient."]}, "run_times": {"this_property": ["HSE06 single point with band energies (18 atoms, 32 k-points, bands at 3 k-points): 2.7 min on 32 vCPUs (AMD EPYC).", "r²SCAN single point with independent-particle optics, 2 runs (18 atoms, 48 k-points): 40 s (1 k-point for the optics, 127 empty bands) and 14 min (176 empty bands) on 4 vCPUs.", "Together these used 2.4 vCPU-hours."]}}